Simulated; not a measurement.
{"formula": "Ti8CN4", "space_group": "R-3m", "property": "orbital make-up of the electronic states", "method": {"name": "r²SCAN, with Löwdin's projections of the states", "program": "our DFT code", "known_error": "In our tests on 61 crystals, our DFT code and VASP agreed within 0.05 eV on a centre and 1 point on a share nine times in ten, but another choice of orbitals often changes a share by 10 to 60% of itself, and typically moves a centre by 0.1 eV, or by 0.3 for an early metal's d and 0.7 for a metal's p."}, "notes": ["Our DFT code projects the states on free atoms' orbitals, made orthogonal by Löwdin's method, and our own script averages over energy, so counts and shares are approximate.", "A shell's centre is the mean energy of the middle 80% of its filled states, over all its element's atoms, and its marks are the means around their 10% and 90% points. Its count includes its share of the bonds, so a formally empty shell has one too.", "What a shell has below the lowest energy that is counted, as in the 2s bands of N, O and F, is left out, so its count can be short.", "Energies are from the Fermi level, and states are counted down to −12 eV. A shell may have gaps between its marks, so its centre is a mean and needn't be a level. Weight in a distant band can pull a mark far out, and the centre too.", "Densities of states are of both spins, and are converged to about 5%, except beside narrow peaks and in dips. Those at the Fermi level are averaged over about 0.1 eV, so beside a steep edge they take in its tail.", "The rest of the states lies in shells that aren't named, such as most elements' outer s, or in no orbital, as between the atoms. Most metals' empty p shells aren't projected on, so their neighbours' counts and shares take in part of that weight."], "structure": {"cell": {"a": 5.98, "c": 14.677}, "sites": [["Ti", "6c", 0, 0, 0.2457], ["Ti", "18h", 0.1637, 0.8363, 0.0871], ["C", "3a", 0, 0, 0], ["N", "3b", 0, 0, 0.5], ["N", "9d", 0.5, 0, 0.5]], "relaxed_in": "r²SCAN", "starting_structure": "a calculated one from the Alexandria database"}, "values": {"filled_shells": {"Ti 3d": {"electrons_per_atom": 2.7, "centre_eV": -2.62, "lower_mark_eV": -6.1, "upper_mark_eV": -0.4}, "C 2p": {"electrons_per_atom": 3.4, "centre_eV": -3.64, "lower_mark_eV": -5.5, "upper_mark_eV": -2.6}, "N 2p": {"electrons_per_atom": 4.1, "centre_eV": -5.6, "lower_mark_eV": -6.7, "upper_mark_eV": -4.2}}, "states_at_the_fermi_level_per_eV_per_atom": 0.53, "mean_states_per_eV_per_atom_in_ranges_from_the_fermi_level": {"−1.5 to 0 eV": 0.5, "−0.3 to 0 eV": 0.49, "0 to 0.3 eV": 0.6, "0 to 1.5 eV": 0.64}, "shares_at_the_fermi_level_percent": {"Ti 3d": 91, "N 2p": 4, "C 2p": 1, "the rest": 5}, "states_at_the_fermi_level_per_eV_per_atom_of_its_element": {"Ti 3d": 0.78, "C 2p": 0.058, "N 2p": 0.06}}, "ground_state": {"method": "r²SCAN", "program": "our DFT code", "energy_above_hull_meV_per_atom": 31, "magnetic_order": "none"}, "notes_on_the_results": {"notes": ["Within 1.5 eV of the Fermi level the density of states, per eV and atom and averaged over about 0.1 eV, is highest (1.03) at the upper end of that range. Within 1.5 eV of the Fermi level it is lowest (0.32) at −0.50 eV."]}, "run_times": {"this_property": ["Our DFT code, r²SCAN single point with density of states (13 atoms, 7×7×7 k-mesh, 14×14×14 k-mesh for the density of states): 16 s on 16 vCPUs (AMD EPYC)."]}}